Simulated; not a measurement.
{"material": "amorphous Sn₄₅Ga₃₈In₁₇ oxide", "family": "amorphous oxide semiconductors", "design": {"base": "Sn", "second": "In", "second_percent": 17, "third": "Ga", "third_percent": 38, "fourth": null, "fourth_percent": 0}, "nominal_atomic_percent": {"Ga": 13.94, "In": 6.24, "O": 63.3, "Sn": 16.51}, "method": "One cell of this glass, which learned potentials quenched from the melt and DFT then relaxed. One cell's values scatter about the glass's. Springs kept the hot anions from pairing. So fast a quench leaves more disorder than a real glass has, and the composition may really crystallise or unmix. VASP then calculated the cells in r²SCAN+rVV10 at one k-point, without spin. A cell counts as relaxed if no force is over 0.15 eV/Å. A learned potential proposes how the ions follow a strain or a field, and directions in which it slides are pinned. That can leave one cell's modulus a fifth too high. The moduli are Voigt's averages, an upper bound. Neighbours are counted within 1.32 times the cation's usual distance to its three nearest anions, and their means are over the cations. The mean bond length averages each kind of bond's median. The formation energy is from the elements' crystals and molecules, whose runs had their own cutoff and k-meshes, with no correction. The electrons' responses are plain r²SCAN's. The spectrum is of independent electrons on a finer mesh, with the empty bands raised by HSE06's shift. Tauc's line is fitted where α is 30,000 to 200,000 per cm, and no gap is given where it ends well below the cells' lowest transitions. The index is at 633 nm, from ε∞ in a finite field, with that spectrum's dispersion.", "check_against_measurements": {"summary": "Against measurements on dense films and bulk glasses of oxides and oxynitrides, this method's mean error, and its root-mean-square error in a change, were: density 1% low and 5% (45 cases); Young's modulus 18% low and 21% (29 cases); index 1% high and 3% (34 cases); dielectric constant κ 3% low and 37% (76 cases); Tauc gap 13% low and 23% (31 cases, and 1 with no value). Over amorphous materials of all sorts, they were 1% high and 2% for 50 bond lengths, and 1% high and 13% for 53 coordination numbers. No formation energy or thermal conductivity was compared.", "properties": {"density": {"bar": "met", "least_change_taken_as_resolved": "12%"}, "Young's modulus": {"bar": "missed, with an error in a change of 21% (23% among films), against a bar of 11% and 64% for predicting no change", "least_change_taken_as_resolved": "26%"}, "refractive index": {"bar": "missed, with an error in a change of 4.1% among films, against a bar of 3.5% and 19% for predicting no change", "least_change_taken_as_resolved": "7%"}, "dielectric constant κ": {"bar": "missed, with an error in a change of 37% (45% among films), against a bar of 15% and 90% for predicting no change", "least_change_taken_as_resolved": "57%"}, "mean bond length": {"bar": "missed, with an error in a change of 2.7% among films, against a bar of 2% and 22% for predicting no change", "least_change_taken_as_resolved": "4%"}, "mean coordination number": {"bar": "missed, with an error in a change of 13% (15% among films), against a bar of 10% and 69% for predicting no change", "least_change_taken_as_resolved": "17%"}}}, "atoms_in_the_cell": {"Ga": 14, "In": 6, "O": 62, "Sn": 16}, "density_g_per_cm3": 6.133, "youngs_modulus_gpa": 134.35, "mean_coordination": 5.306, "mean_bond_length_angstrom": 2.019, "formation_energy_ev_per_atom": -1.847, "bulk_modulus_gpa": 103.001, "shear_modulus_gpa": 52.374, "failures": [], "structure_from_the_learned_potential": {"cubic_cell_side_angstrom": 10.762, "positions_angstrom": {"Ga": [[9.678, 7.55, 0.545], [0.062, 3.158, 2.998], [1.306, 0.884, 7.309], [0.151, 7.081, 8.418], [5.68, 10.201, 3.18], [3.275, 7.799, 3.022], [6.015, 2.006, 4.346], [2.765, 0.392, 2.038], [2.624, 4.596, 8.082], [5.25, 4.949, 3.535], [6.714, 10.377, 6.357], [2.19, 4.811, 2.066], [4.961, 2.812, 1.663], [9.802, 1.392, 9.029]], "In": [[3.391, 2.213, 9.888], [2.814, 2.854, 4.829], [2.762, 7.565, 6.694], [3.053, 7.051, 10.351], [2.625, 10.351, 4.999], [8.364, 4.344, 4.777]], "O": [[0.215, 10.292, 8.153], [9.235, 4.213, 2.876], [5.811, 0.367, 7.752], [5.717, 0.253, 4.95], [3.591, 9.479, 6.724], [7.765, 2.308, 4.729], [7.107, 6.773, 2.034], [2.066, 8.211, 4.618], [5.028, 6.248, 10.268], [4.479, 6.654, 3.932], [6.583, 8.617, 4.204], [6.888, 3.101, 8.531], [6.479, 4.001, 2.432], [1.971, 5.5, 0.294], [1.98, 4.251, 6.405], [10.41, 2.735, 4.888], [3.822, 9.71, 3.206], [8.296, 10.595, 3.27], [1.847, 9.908, 1.118], [7.6, 1.467, 0.604], [2.295, 1.122, 3.639], [2.809, 8.838, 9.329], [8.27, 0.477, 8.812], [5.698, 8.703, 9.45], [10.539, 0.61, 10.581], [6.672, 8.524, 6.783], [9.66, 7.061, 2.535], [2.178, 6.35, 8.43], [4.2, 3.791, 8.357], [4.047, 7.804, 1.294], [1.781, 6.605, 2.712], [0.861, 3.511, 1.364], [8.841, 3.997, 6.79], [5.286, 3.019, 10.622], [6.733, 5.574, 4.727], [7.901, 7.667, 10.444], [4.843, 0.546, 10.058], [10.186, 1.412, 2.717], [2.419, 0.587, 8.912], [9.377, 9.225, 1.366], [4.834, 3.399, 4.673], [8.536, 10.622, 6.11], [9.604, 3.131, 9.809], [5.49, 1.339, 2.696], [7.041, 5.82, 8.142], [0.347, 10.725, 5.541], [9.727, 5.657, 0.367], [0.002, 2.152, 7.572], [0.295, 7.996, 10.073], [7.421, 4.752, 10.463], [2.721, 1.352, 6.276], [6.572, 9.391, 1.738], [10.304, 5.554, 5.2], [9.653, 8.389, 4.706], [3.29, 1.9, 1.172], [0.706, 7.83, 6.829], [9.193, 7.962, 7.885], [1.756, 3.431, 9.263], [3.981, 4.378, 2.226], [1.578, 4.051, 3.693], [10.441, 5.27, 8.489], [4.531, 6.584, 6.769]], "Sn": [[0.391, 4.357, 10.413], [6.653, 1.34, 9.566], [8.472, 4.404, 8.706], [5.813, 7.204, 5.418], [0.306, 7.033, 4.063], [8.036, 5.036, 1.541], [4.285, 10.051, 8.576], [9.386, 0.979, 4.602], [5.682, 4.602, 9.386], [1.179, 9.952, 10.02], [9.083, 0.437, 1.326], [0.036, 3.956, 6.475], [5.982, 7.809, 0.628], [10.031, 9.278, 6.543], [7.295, 7.792, 8.546], [8.238, 8.514, 3.015]]}}, "structure_relaxed_by_dft": {"cubic_cell_side_angstrom": 10.725, "positions_angstrom": {"Ga": [[9.654, 7.513, 0.554], [0.096, 3.121, 2.986], [1.289, 0.897, 7.274], [0.172, 7.04, 8.4], [5.684, 10.17, 3.187], [3.243, 7.79, 3.003], [6.004, 2.02, 4.323], [2.808, 0.409, 2.042], [2.614, 4.569, 8.044], [5.249, 4.98, 3.512], [6.69, 10.396, 6.383], [2.196, 4.791, 2.022], [4.975, 2.832, 1.654], [9.735, 1.301, 8.969]], "In": [[3.37, 2.194, 9.863], [2.814, 2.869, 4.82], [2.756, 7.521, 6.65], [3.031, 7.021, 10.312], [2.627, 10.332, 4.988], [8.334, 4.348, 4.738]], "O": [[0.154, 10.289, 8.155], [9.226, 4.177, 2.851], [5.735, 0.426, 7.746], [5.691, 0.274, 4.957], [3.61, 9.423, 6.684], [7.761, 2.308, 4.708], [7.033, 6.712, 2.035], [2.037, 8.186, 4.589], [5.003, 6.219, 10.207], [4.434, 6.662, 3.961], [6.544, 8.59, 4.195], [6.874, 3.066, 8.479], [6.49, 3.965, 2.446], [1.964, 5.441, 0.242], [1.967, 4.254, 6.358], [10.421, 2.712, 4.874], [3.815, 9.693, 3.194], [8.225, 10.568, 3.279], [1.88, 9.884, 1.115], [7.571, 1.498, 0.627], [2.282, 1.149, 3.635], [2.782, 8.797, 9.282], [8.178, 0.378, 8.838], [5.679, 8.678, 9.418], [10.488, 0.593, 10.566], [6.661, 8.527, 6.774], [9.58, 6.994, 2.526], [2.157, 6.323, 8.387], [4.186, 3.752, 8.309], [4.029, 7.779, 1.284], [1.747, 6.609, 2.635], [0.874, 3.444, 1.336], [8.787, 3.993, 6.743], [5.291, 3.001, 10.561], [6.717, 5.594, 4.721], [7.886, 7.64, 10.427], [4.8, 0.505, 10.084], [10.172, 1.367, 2.715], [2.402, 0.572, 8.875], [9.378, 9.192, 1.399], [4.824, 3.422, 4.649], [8.52, 10.611, 6.121], [9.551, 3.072, 9.757], [5.465, 1.331, 2.677], [7.029, 5.813, 8.103], [0.37, 10.68, 5.535], [9.708, 5.613, 0.346], [10.681, 2.14, 7.521], [0.311, 7.966, 10.056], [7.392, 4.727, 10.413], [2.735, 1.362, 6.27], [6.563, 9.354, 1.721], [10.264, 5.548, 5.181], [9.617, 8.365, 4.677], [3.278, 1.95, 1.186], [0.718, 7.834, 6.822], [9.17, 7.925, 7.871], [1.737, 3.374, 9.192], [4.012, 4.437, 2.166], [1.597, 4.07, 3.664], [10.409, 5.226, 8.441], [4.53, 6.548, 6.797]], "Sn": [[0.38, 4.284, 10.36], [6.596, 1.343, 9.57], [8.444, 4.371, 8.664], [5.787, 7.197, 5.436], [0.297, 6.997, 4.018], [8.023, 5.01, 1.524], [4.251, 10.015, 8.554], [9.363, 0.978, 4.593], [5.667, 4.587, 9.311], [1.169, 9.917, 10.001], [9.033, 0.432, 1.336], [0.023, 3.951, 6.457], [5.953, 7.773, 0.623], [9.992, 9.238, 6.525], [7.283, 7.777, 8.529], [8.195, 8.486, 3.014]]}}, "run_times": ["melt and quench on the learned potential PET-MAD-S 1.6 (with VASP's single points, to correct its pressure), 6 runs (98 to 101 atoms): 2,105 to 12,547 s each on 16 vCPUs (AMD EPYC, Intel Xeon).", "r²SCAN+rVV10 relaxation in VASP, 6 runs (98 to 101 atoms): 469 to 4,863 s each on 16 vCPUs (AMD EPYC, Intel Xeon).", "r²SCAN response to a field in VASP, 4 runs (98 to 101 atoms): 2,648 to 4,264 s each on 16 vCPUs (AMD EPYC).", "r²SCAN+rVV10 force constants in VASP, 4 runs (98 to 101 atoms): 1,641 to 6,015 s each on 16 vCPUs (AMD EPYC, Intel Xeon).", "r²SCAN+rVV10 elastic constants in VASP, 6 runs (98 to 101 atoms): 2,121 to 5,110 s each on 16 vCPUs (AMD EPYC, Intel Xeon).", "HSE06 levels in VASP, 4 runs (98 to 101 atoms): 326 to 417 s each on 16 vCPUs (AMD EPYC, Intel Xeon).", "r²SCAN optical spectrum in VASP, 4 runs (98 to 101 atoms): 1,647 to 2,015 s each on 16 vCPUs (AMD EPYC, Intel Xeon)."]}